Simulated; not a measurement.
{"formula": "TaSbF10", "space_group": "P-1", "property": "spin–orbit splittings at the band edges", "method": {"name": "r²SCAN with spin–orbit coupling", "program": "dft", "known_error": "In our tests on 11 semiconductors with no atom heavier than tellurium, r²SCAN's split-off energies were typically 5% under the measured ones (in Carrier and Wei, arXiv:cond-mat/0403409), while its gaps are usually too narrow, and its spin splittings have had only one test against measurement (Sakano et al., arXiv:1205.3005)."}, "notes": ["The bands, and so the gap, were made self-consistent with spin–orbit coupling, with no atom moved.", "The crystal has an inversion, which with time reversal keeps every level twofold, so no band's spins are split.", "Coordinates of k are in the reciprocal axes of the conventional cell.", "The remaining notes are on the crystal's structure and ground state.", "The gap of a halide in r²SCAN+rVV10 is typically 25 to 35% too narrow, by our tests."], "caution": "The crystal's structure or ground state is in some doubt; see the notes after the results.", "structure": {"cell": {"a": 5.563, "b": 7.283, "c": 9.018, "alpha": 86.27, "beta": 72.08, "gamma": 79.37}, "sites": [["Ta", "2i", 0.1703, 0.3708, 0.2168], ["Sb", "2i", 0.4792, 0.2258, 0.6756], ["F", "2i", 0.0158, 0.7821, 0.8334], ["F", "2i", 0.0785, 0.3318, 0.4304], ["F", "2i", 0.2181, 0.5311, 0.0445], ["F", "2i", 0.1726, 0.4281, 0.7135], ["F", "2i", 0.2182, 0.9443, 0.3483], ["F", "2i", 0.283, 0.0619, 0.6421], ["F", "2i", 0.3485, 0.5751, 0.2842], ["F", "2i", 0.3743, 0.1916, 0.8914], ["F", "2i", 0.4326, 0.6917, 0.5305], ["F", "2i", 0.4838, 0.2207, 0.166]], "relaxed_in": "r²SCAN+rVV10", "starting_structure": "a guess, made by putting other elements into another crystal's structure, and relaxing or resizing it with learned potentials"}, "values": {"r²SCAN_gap_without_the_coupling_eV": 5.94, "r²SCAN_gap_with_the_coupling_eV": 5.94, "valence_top_at": "zone-boundary point k = (0, 0, 0.5)", "conduction_bottom_at": "Γ", "valence_spin_splitting_meV": 0, "valence_spin_splitting_coefficient_α_eV_Å": 0, "conduction_spin_splitting_meV": 0, "conduction_spin_splitting_coefficient_α_eV_Å": 0}, "ground_state": {"method": "r²SCAN+rVV10", "program": "dft", "energy_above_hull_meV_per_atom": 2, "magnetic_order": "none"}, "notes_on_the_results": {"notes": ["Without the coupling, neither edge is a threefold level that lies clear of the other bands, so no split-off energy is given.", "The remaining notes are on the crystal's structure and ground state.", "The crystal's relaxation moved far from the starting structure."]}, "run_times": {"this_property": ["r²SCAN single point (24 atoms, 32 k-points): 22 s on 4 vCPUs (AMD EPYC).", "r²SCAN single point (24 atoms, 120 k-points): 14 s on 16 vCPUs (AMD EPYC).", "r²SCAN single point with band energies, 2 runs (24 atoms, 32 k-points): 9 s (bands at 14 k-points) and 21 s (bands at 130 k-points) on 16 vCPUs (AMD EPYC).", "r²SCAN+SOC single point with band energies (24 atoms, 32 k-points, with a search for the band edges over many further k-points): 32 s on 16 vCPUs (AMD EPYC).", "Together these used 22 vCPU-minutes."]}}